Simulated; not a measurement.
{"formula": "La9In2Sn", "space_group": "P4/mmm", "property": "Mössbauer parameters", "of": {"nucleus": "119Sn"}, "method": {"name": "r²SCAN", "program": "dft", "known_error": "In our tests its isomer shifts missed 27 measured ones by 0.12 mm/s on average, and its splittings were typically a quarter off, and too large for tin(II)."}, "notes": ["The parameters are for atoms at rest. Velocities are for the γ ray of 23.87 keV. The splitting has the sign of eQVzz, for the excited level's tabulated quadrupole moment Q of −132 mb (Stone, IAEA, INDC(NDS)-0833, 2021).", "The hyperfine field rests on the calculated magnetic order, leaves out its orbital and dipolar parts, and isn't given as a value. At Sb in Pd₂MnSb it was 15% too large (Phys. Rev. C 13, OSTI 7362589).", "The isomer shift is against CaSnO₃ or SnO₂, from the density at the nucleus by a straight line that is fitted to the measured shifts of 27 sites. How well it ranks similar crystals hasn't been tested.", "Spin–orbit coupling is left out, which can move the gradients at and beside In and Sn. In our tests it moved some heavy elements' by next to nothing, and Bi's in Bi₂Se₃ by over half.", "The gradients are those of the magnetic state, whose order, uneven filling of the orbitals or slight distortion can give a site a gradient or an asymmetry that the structure's symmetry forbids."], "caution": "Some of these results are doubtful; see the notes after them.", "structure": {"cell": {"a": 5.071, "c": 15.211}, "sites": [["La", "1a", 0, 0, 0], ["La", "2e", 0, 0.5, 0.5], ["La", "2g", 0, 0, 0.3339], ["La", "4i", 0, 0.5, 0.1647], ["In", "2h", 0.5, 0.5, 0.3329], ["Sn", "1c", 0.5, 0.5, 0]], "relaxed_in": "r²SCAN", "starting_structure": "a calculated one from the Alexandria database"}, "values": {"sites": {"Sn": {"isomer_shift_mm_per_s": 1.78, "quadrupole_splitting_mm_per_s": -0.01, "contact_hyperfine_field_T": null}}}, "ground_state": {"method": "r²SCAN", "program": "dft", "energy_above_hull_meV_per_atom": 2, "magnetic_order": "ferromagnetic", "kind_of_order_is_decided_in_this_method": false}, "notes_on_the_results": {"notes": ["At Sn, a coarser mesh of k-points changes the quadrupole splitting by 0.01 mm/s.", "So its gradient, in 10²¹ V/m², isn't given as a value: Vzz = +0.068 along c and η = 0.", "At Sn the calculation gives a contact hyperfine field of −4.5 T, counted as positive along the crystal's net spin moment.", "By Löwdin's projections, Sn's valence shell holds 1.37 s and 3.01 p electrons, of which the p orbital along the axis of Vzz holds 1.00 electrons, and the two across it 1.01 each on average. These counts move charge from anions to cations, so they compare only between sites with like neighbours, and to about 0.03 electron. In our tests an imbalance of under 0.2 electron followed the gradient poorly. In a few test crystals an s electron was worth about +3.6 mm/s of shift, and a p electron −0.4.", "The remaining notes are on the crystal's structure and ground state.", "The magnetic order is undecided, since the lowest states are too close to rank with confidence. DFT often gives a metal weak moments that the real one lacks, so this one's may not be real."]}, "run_times": {"this_property": ["r²SCAN single point with electric field gradients, 2 runs (12 atoms, spin-polarised): 44 s (256 k-points) and 51 s (486 k-points) on 16 vCPUs (AMD EPYC).", "r²SCAN single point (12 atoms, 256 k-points, spin-polarised): 54 s on 16 vCPUs (AMD EPYC).", "Together these used 40 vCPU-minutes."]}}